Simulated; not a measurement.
{"formula": "Mg2ZnNiO4", "space_group": "P2/m", "property": "refractive index and optical absorption", "method": {"name": "r²SCAN+U by independent particles, moved to HSE06's gap, without excitons, local fields, phonons or spin–orbit coupling", "program": "dft", "known_error": "We have no test on magnets, and in our tests on 54 other crystals with direct gaps over 1.2 eV, it missed the refractive index measured below the gap by 3% on average."}, "notes": ["In a magnet one shift for all transitions is crude, and those within an ion's own shell, which colour many such crystals, are missing.", "The onsets share the error of HSE06's gap. In our tests on 44 magnetic insulators of 3d metals, HSE06 missed the measured gap, mostly an edge of absorption, by 0.7 eV on average, and was usually too wide.", "The remaining notes are on the crystal's structure and ground state.", "In our tests on oxides of divalent Mn or Ni, the gap in r²SCAN with a U was mostly too narrow, by up to 1.8 eV.", "r²SCAN+U can choose the wrong magnetic order, or give one to a crystal that really has none."], "values": {"refractive_index_at_long_wavelengths": 1.88, "electronic_permittivity": 3.52, "refractive_index_at_589_nm": 1.91, "birefringence_at_long_wavelengths": 0.003, "birefringence_at_589_nm": 0.004, "abbe_number": 42, "onset_of_direct_absorption_at_1_per_μm_eV": 5.12, "onset_above_band_gap_eV": 0.46, "onset_of_direct_absorption_at_10_per_μm_eV": 5.51, "direct_absorption_at_589_nm_per_μm": 0, "efficiency_of_an_ideal_solar_cell_0.5_μm_thick_by_direct_absorption_percent": 0.0}, "structure": {"cell": {"a": 5.14, "b": 2.988, "c": 5.175, "beta": 109.62}, "sites": [["Mg", "1a", 0, 0, 0], ["Mg", "1f", 0, 0.5, 0.5], ["Zn", "1e", 0.5, 0.5, 0], ["Ni", "1g", 0.5, 0, 0.5], ["O", "2m", 0.2444, 0, 0.7465], ["O", "2n", 0.2458, 0.5, 0.2504]], "relaxed_in": "r²SCAN+U (U = 2.4 eV on Ni)", "starting_structure": "a calculated one from the Alexandria database"}, "ground_state": {"method": "r²SCAN+U", "program": "dft", "energy_above_hull_meV_per_atom": 35, "magnetic_order": "antiferromagnetic"}, "notes_on_the_results": {"notes": ["Every transition is moved up by 0.98 eV, which makes the least direct gap 4.88 eV, as in HSE06. The band gap in HSE06 is 4.66 eV, and without phonons nothing is absorbed between the two.", "The transition across r²SCAN+U's least direct gap is forbidden or nearly so: its Kane energy 2|p|²/m is under 0.01 eV. The first transition at that point whose mean Kane energy is 1 eV or more lies 0.68 eV higher.", "Some polarisation reaches 1 per μm at 5.08 eV, and at 5.20 eV all of them do, a spread of 0.12 eV. The first polarisation lies at 35° from a and the last at 50° from c, 86° apart.", "Up to 12 eV, the mean ε₂, smoothed by 0.1 eV, has peaks of 2.3 at 6.0 eV, 2.7 at 7.3 eV and 3.1 at 10.7 eV."]}, "run_times": {"this_property": ["HSE06 single point with band energies (16 atoms, 40 k-points, bands at 9 k-points, spin-polarised): 30 s on 16 vCPUs (AMD EPYC).", "r²SCAN+U single point with independent-particle optics (16 atoms, 270 k-points, 122 bands, k·p interpolation between the k-points, spin-polarised): 50 s on 16 vCPUs (AMD EPYC).", "r²SCAN+U single point with independent-particle optics (16 atoms, 270 k-points, 1 k-point for the optics, 35 empty bands, spin-polarised): 33 s on 16 vCPUs (AMD EPYC).", "Together these used 30 vCPU-minutes."]}}